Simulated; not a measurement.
{"formula": "LaSi3N5", "space_group": "P2_12_12_1", "property": "electronic permittivity and Born charges", "method": {"name": "HSE06 perturbation theory, with the ions held, on the structure from r²SCAN", "program": "dft", "known_error": "In our tests of HSE06 on 19 crystals without moments, the electronic permittivity was typically 2% from the measured one, and at worst 35% too low."}, "notes": ["Those differ slightly, which adds to the error of any difference between the runs, and can by itself fail a check.", "The indices and the reflectance, at normal incidence, hold well below the gap and above the vibrations, and the polarisability is by Clausius and Mossotti's relation. A single permittivity is a mean over directions, and the single index and the reflectance follow from the mean electronic permittivity. The principal indices are listed lowest first, and the birefringence is their spread.", "Tensors have x along a and y in the plane of a and b, and a Born tensor is that of the atom at its site's listed position, with a row for each direction of the field. An element's sites are numbered in the structure's order.", "The structure's stability wasn't tested in HSE06.", "The remaining notes are on the crystal's structure and ground state.", "The gap in r²SCAN is typically 20 to 30% too narrow, by our tests."], "caution": "Some of these results are doubtful; see the notes after them.", "values": {"electronic_permittivity": 4.75, "refractive_index": 2.18, "principal_refractive_indices": [2.171, 2.182, 2.187], "birefringence": 0.016, "reflectance_below_the_gap": 0.138, "electronic_polarisability_Å3_per_formula_unit": 14.2, "electronic_permittivity_tensor": [[4.78, 0, 0], [0, 4.76, 0], [0, 0, 4.71]], "born_charges_e": [{"site": "La", "mean": 4.04, "tensor": [[4.21, -0.14, -0.05], [-0.15, 4.02, -0.57], [-0.14, -0.54, 3.9]]}, {"site": "Si1", "mean": 3.21, "tensor": [[3.19, 0.1, -0.23], [0.18, 3.31, 0.02], [-0.17, -0.05, 3.15]]}, {"site": "Si2", "mean": 3.35, "tensor": [[3.31, 0.04, 0.26], [0.08, 3.49, -0.02], [0.29, -0.24, 3.24]]}, {"site": "Si3", "mean": 3.24, "tensor": [[3.1, -0.05, -0.18], [0, 3.05, 0.06], [-0.08, 0.12, 3.57]]}, {"site": "N1", "mean": -2.88, "tensor": [[-2.71, -0.12, 0.2], [-0.2, -2.95, -0.79], [0.13, -0.76, -3.0]]}, {"site": "N2", "mean": -2.71, "tensor": [[-2.32, 0.18, -0.02], [0.17, -2.5, 0.23], [-0.1, 0.46, -3.32]]}, {"site": "N3", "mean": -2.84, "tensor": [[-2.96, 0.41, -0.11], [0.44, -2.69, -0.16], [-0.04, -0.21, -2.87]]}, {"site": "N4", "mean": -2.76, "tensor": [[-3.06, -0.25, -0.26], [-0.27, -2.91, 0.16], [-0.34, 0.19, -2.3]]}, {"site": "N5", "mean": -2.65, "tensor": [[-2.75, -0.02, -0.48], [0, -2.82, 0.37], [-0.52, 0.15, -2.39]]}]}, "structure": {"cell": {"a": 4.813, "b": 7.849, "c": 11.308}, "sites": [["La", "4a", 0.0033, 0.0592, 0.1686], ["Si", "4a", 0.0092, 0.1624, 0.8404], ["Si", "4a", 0.0194, 0.2935, 0.5834], ["Si", "4a", 0.0184, 0.4676, 0.0414], ["N", "4a", 0.0387, 0.3421, 0.9218], ["N", "4a", 0.158, 0.2071, 0.7068], ["N", "4a", 0.1673, 0.3896, 0.1667], ["N", "4a", 0.1793, 0.9826, 0.9081], ["N", "4a", 0.1963, 0.6517, 0.9924]], "relaxed_in": "r²SCAN", "starting_structure": "a calculated one from the Materials Project"}, "ground_state": {"method": "r²SCAN", "program": "dft", "energy_above_hull_meV_per_atom": 0, "magnetic_order": "none"}, "notes_on_the_results": {"notes": ["The field's k-mesh was a little too coarse. So HSE06's response is corrected by two thirds of the change that r²SCAN shows from that mesh to a converged one, since HSE06's electronic permittivity changed by about that share in our tests. Uncorrected, the mean electronic permittivity is 4.70."]}, "run_times": {"this_property": ["HSE06 single point (36 atoms, 8 k-points): 31 s on 16 vCPUs (AMD EPYC).", "HSE06 DFPT permittivity and Born charges with their ground state (36 atoms, 8 k-points): 13 min on 16 vCPUs (AMD EPYC).", "r²SCAN DFPT permittivity and Born charges with their ground state (36 atoms, 8 k-points): 82 s on 16 vCPUs (AMD EPYC).", "r²SCAN DFPT permittivity and Born charges with their ground state (36 atoms, 24 k-points, further k-points of its own for the field's response): 34 s on 16 vCPUs (AMD EPYC).", "Together these used 4.2 vCPU-hours."]}}